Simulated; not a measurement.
{"formula": "CoRh3Zn2", "space_group": "P4/mmm", "property": "plasma frequency and Fermi velocity", "method": {"name": "r²SCAN", "program": "The DFT code and BoltzTraP2 26.3.1", "known_error": "In our tests on 28 metals, its plasma frequencies missed the measured ones by 13% in the median and were mostly too high, most of all in the magnets Fe and FeSn, at 1.7 and 2.6 times the measured."}, "notes": ["BoltzTraP2 interpolated the bands from 234 irreducible k-points. The sums over the Fermi surface are at 300 K, without spin–orbit coupling. The plasma frequency is Drude's, unscreened. All electrons are taken to have one mean free path λ, which isn't calculated. Correlations that make electrons heavier are left out.", "These are the figures of the magnetic order that is given, and can change much with that order.", "The remaining notes are on the crystal's structure and ground state.", "r²SCAN puts the magnetic metals Cr, Fe and Co too low in energy beside many of their compounds, so one that has been made can seem unstable, most of all where that element is among its competing phases.", "r²SCAN can give a metal moments that are too large, or that the real one lacks, and can choose the wrong order."], "caution": "The crystal's structure or ground state is in some doubt; see the notes after the results.", "structure": {"cell": {"a": 2.979, "c": 8.945}, "sites": [["Co", "1a", 0, 0, 0], ["Rh", "1d", 0.5, 0.5, 0.5], ["Rh", "2h", 0.5, 0.5, 0.1614], ["Zn", "2g", 0, 0, 0.3344]], "relaxed_in": "r²SCAN", "starting_structure": "a calculated one from the Alexandria database"}, "values": {"plasma_frequency_eV": 5.39, "rms_fermi_velocity_1e5_m_per_s": 5.7, "resistivity_times_mean_free_path_1e-16_ohm_m2": 11.4, "lowest_plasma_frequency_eV": 4.76, "highest_plasma_frequency_eV": 5.67, "resistivity_times_mean_free_path_along_best_axis_1e-16_ohm_m2": 9.86, "resistivity_times_mean_free_path_along_worst_axis_1e-16_ohm_m2": 16.5, "spin_polarisation_of_current_percent": 27}, "ground_state": {"method": "r²SCAN", "program": "dft", "energy_above_hull_meV_per_atom": 8, "magnetic_order": "ferromagnetic"}, "notes_on_the_results": {"notes": ["The plasma frequency is 5.67 eV in the ab plane and 4.76 along c, with a root mean square of 5.39.", "The resistivity times λ is 9.86 × 10⁻¹⁶ Ω m² in the ab plane and 16.5 along c, with a harmonic mean of 11.4.", "The mean plasma frequency is 4.29 eV for the majority spin and 3.26 eV for the minority spin, which add in squares. In these sums the two spins have 0.15 and 0.30 states per eV and atom, with root-mean-square velocities of 7.79 and 4.24 × 10⁵ m/s. With one relaxation time, the current's spin polarisation is 27%, in favour of the majority spin.", "The remaining notes are on the crystal's structure and ground state.", "The ground state leaves out spin–orbit coupling, which is strong on Rh, and can change or remove the moments, and with them the order and any gap."]}, "run_times": {"this_property": ["r²SCAN single point with band energies (6 atoms, 1,152 k-points, bands at 105 k-points, spin-polarised): 44 s on 4 vCPUs (AMD EPYC).", "r²SCAN single point with band energies, 2 runs (6 atoms, 1,152 k-points, spin-polarised): 10 s (bands at 234 k-points) and 21 s (bands at 320 k-points) on 16 vCPUs (AMD EPYC).", "BoltzTraP2, band interpolation and Boltzmann transport, 2 runs (6 atoms): 20 s (19 bands, 234 irreducible k-points) and 22 s (18 bands, 105 irreducible k-points) on 4 vCPUs (AMD EPYC).", "Together these used 14 vCPU-minutes."]}}